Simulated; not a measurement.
{"material": "amorphous Ge₂₃Sb₂₂Se₅₅", "family": "infrared chalcogenide glasses", "design": {"base": "Se", "second": "Sb", "second_percent": 22, "third": "Ge", "third_percent": 23, "fourth": null, "fourth_percent": 0}, "nominal_atomic_percent": {"Ge": 23.0, "Sb": 22.0, "Se": 55.0}, "method": "One cell of this glass, which learned potentials quenched from the melt and DFT then relaxed. One cell's values scatter about the glass's. The melts were cooled under a load, which was chosen to bring six trial glasses near their measured densities. So fast a quench leaves more disorder than a real glass has, and the composition may really crystallise or unmix. VASP then calculated the cells in r²SCAN+rVV10 at one k-point, without spin. A cell counts as relaxed if no force is over 0.15 eV/Å. A learned potential proposes how the ions follow a strain or a field, and directions in which it slides are pinned. That can leave one cell's modulus a fifth too high. The moduli are Voigt's averages, an upper bound. Neighbours are counted within 0.4 Å of the sum of their covalent radii but not across four-membered rings, and their means are over the atoms. The mean bond length averages each kind of bond's median. The formation energy is from the elements' crystals and molecules, whose runs had their own cutoff and k-meshes, with no correction. The electrons' responses are plain r²SCAN's. The spectrum is of independent electrons on a finer mesh, with the empty bands raised by HSE06's shift. Tauc's line is fitted where α is 100,000 to 400,000 per cm. The index is at 1550 nm, from that spectrum alone. The index leaves out the defects' absorption, below the Tauc gap or under 0.25 eV in r²SCAN. A nearly gapless cell's index can be a fifth from the others'.", "check_against_measurements": {"summary": "Against measurements on chalcogenide films and glasses, this method's mean error, and its root-mean-square error in a change, were: density 3% low and 4% (32 cases, and 1 with no value); Young's modulus 14% low and 20% (32 cases); index 7% high and 11% (18 cases); dielectric constant κ 4% high and 24% (8 cases, and 2 with no value); Tauc gap 22% low and 29% (27 cases). Over amorphous materials of all sorts, they were 1% high and 2% for 50 bond lengths, and 1% high and 13% for 53 coordination numbers. Between like materials the Tauc gap did no better than predicting no change. There were too few cases to judge dielectric constant κ. No formation energy or thermal conductivity was compared.", "properties": {"density": {"bar": "met", "least_change_taken_as_resolved": "10%"}, "Young's modulus": {"bar": "missed, with an error in a change of 20%, against a bar of 13% and 44% for predicting no change", "least_change_taken_as_resolved": "22%"}, "refractive index": {"bar": "missed, with an error in a change of 11%, against a bar of 3.5% and 22% for predicting no change", "least_change_taken_as_resolved": "13%"}, "mean bond length": {"bar": "missed, with an error in a change of 2.7% among films, against a bar of 2% and 22% for predicting no change", "least_change_taken_as_resolved": "4%"}, "mean coordination number": {"bar": "missed, with an error in a change of 13% (15% among films), against a bar of 10% and 69% for predicting no change", "least_change_taken_as_resolved": "17%"}}, "failed": {"Tauc gap, between like materials": "an error in a change of 29%, against a bar of 9% and 24% for predicting no change"}}, "atoms_in_the_cell": {"Ge": 23, "Sb": 22, "Se": 55}, "density_g_per_cm3": 5.054, "youngs_modulus_gpa": 24.257, "mean_coordination": 2.74, "mean_bond_length_angstrom": 2.547, "formation_energy_ev_per_atom": -0.152, "bulk_modulus_gpa": 19.627, "shear_modulus_gpa": 9.373, "failures": [], "structure_from_the_learned_potential": {"cubic_cell_side_angstrom": 14.23, "positions_angstrom": {"Ge": [[7.065, 6.094, 10.045], [9.376, 2.641, 6.867], [4.761, 2.578, 11.106], [1.231, 0.742, 7.357], [6.788, 0.9, 8.765], [9.469, 2.799, 3.409], [12.073, 4.539, 4.558], [11.681, 1.263, 12.628], [7.54, 11.454, 6.231], [3.313, 2.5, 13.14], [0.572, 11.643, 5.217], [8.883, 7.934, 12.582], [3.184, 6.19, 11.928], [6.605, 14.081, 13.355], [0.062, 5.31, 12.818], [12.307, 6.54, 11.915], [11.606, 12.144, 13.947], [12.704, 8.784, 5.533], [9.401, 12.044, 11.387], [7.149, 9.725, 9.419], [0.423, 9.187, 12.522], [9.787, 10.732, 7.298], [3.098, 11.449, 12.943]], "Sb": [[12.891, 13.31, 4.236], [0.369, 6.735, 7.773], [3.521, 13.122, 9.392], [11.175, 10.169, 10.722], [7.734, 9.924, 4.07], [3.691, 2.868, 3.103], [9.444, 0.407, 5.411], [7.881, 6.478, 2.684], [12.07, 6.25, 2.468], [6.853, 3.008, 0.69], [0.193, 3.585, 5.579], [0.504, 10.156, 0.973], [11.682, 0.338, 8.856], [6.675, 13.968, 5.683], [9.508, 3.937, 10.959], [2.803, 13.358, 3.366], [4.082, 8.393, 6.287], [6.455, 13.102, 2.836], [2.623, 5.47, 2.055], [0.812, 1.512, 13.778], [4.989, 8.151, 14.221], [3.522, 4.939, 7.041]], "Se": [[9.981, 0.284, 11.191], [4.846, 4.816, 10.228], [14.204, 3.803, 0.455], [3.666, 2.676, 5.671], [11.805, 11.323, 8.503], [13.692, 8.078, 3.469], [1.495, 4.568, 11.106], [5.745, 10.405, 7.547], [0.303, 4.104, 8.108], [9.107, 8.713, 8.491], [4.012, 1.515, 9.044], [1.363, 12.406, 0.03], [3.958, 4.717, 14.01], [13.073, 0.621, 6.371], [9.331, 13.887, 8.004], [1.193, 7.155, 13.813], [4.727, 1.118, 0.364], [10.952, 10.396, 5.186], [7.585, 8.282, 0.629], [11.188, 2.9, 8.417], [10.844, 3.411, 13.142], [12.83, 11.816, 11.934], [2.395, 13.074, 6.015], [0.311, 9.804, 6.716], [13.618, 8.109, 10.585], [11.984, 0.149, 0.463], [1.957, 10.852, 3.443], [5.319, 10.843, 3.76], [7.902, 5.585, 12.407], [10.077, 7.727, 3.206], [0.569, 0.387, 3.015], [8.782, 11.939, 2.842], [1.603, 5.982, 5.384], [10.987, 5.901, 10.087], [11.145, 7.609, 13.66], [13.779, 1.426, 11.498], [5.982, 8.235, 10.792], [6.94, 1.695, 11.483], [4.802, 10.762, 0.229], [3.735, 13.523, 11.938], [7.155, 11.861, 10.549], [4.357, 7.406, 2.444], [0.966, 13.217, 9.098], [5.472, 6.252, 5.875], [9.714, 4.564, 5.359], [12.038, 6.954, 6.805], [11.877, 2.54, 3.141], [6.225, 3.362, 3.194], [9.184, 4.554, 1.512], [2.436, 9.896, 11.313], [7.279, 3.138, 7.878], [3.114, 7.654, 8.494], [12.306, 10.825, 1.559], [9.276, 11.692, 13.731], [8.249, 0.846, 0.848]]}}, "structure_relaxed_by_dft": {"cubic_cell_side_angstrom": 14.188, "positions_angstrom": {"Ge": [[6.941, 6.181, 9.847], [9.185, 2.667, 6.673], [4.774, 2.485, 10.983], [1.473, 0.852, 7.295], [6.796, 0.81, 8.574], [9.308, 2.904, 3.285], [11.907, 4.688, 4.558], [11.612, 1.245, 12.494], [7.499, 11.674, 6.656], [3.267, 2.502, 12.981], [0.415, 11.747, 5.847], [8.692, 7.972, 12.526], [3.227, 6.072, 11.798], [6.613, 14.028, 13.338], [0.085, 5.313, 12.885], [12.242, 6.496, 12.062], [11.68, 12.164, 13.951], [12.748, 8.56, 5.474], [9.457, 12.062, 11.248], [7.059, 9.709, 9.494], [0.406, 9.264, 12.731], [10.113, 10.741, 7.433], [3.073, 11.445, 12.959]], "Sb": [[12.974, 13.359, 4.242], [0.051, 6.77, 8.129], [3.475, 12.865, 9.375], [11.229, 10.056, 10.808], [7.774, 10.003, 4.516], [3.596, 2.897, 2.933], [9.254, 0.474, 5.078], [7.798, 6.582, 2.746], [11.84, 6.213, 2.328], [6.748, 3.013, 0.575], [0.254, 3.744, 5.153], [0.542, 10.156, 1.298], [11.904, 0.52, 8.487], [6.51, 13.992, 5.53], [9.477, 3.946, 10.928], [2.748, 13.117, 3.293], [3.943, 8.364, 6.456], [6.397, 12.862, 2.759], [2.476, 5.577, 2.394], [0.806, 1.501, 13.718], [4.855, 8.068, 0.012], [3.529, 4.867, 6.89]], "Se": [[10.031, 0.335, 10.928], [4.729, 4.696, 10.065], [14.105, 3.749, 0.508], [3.503, 2.543, 5.448], [12.261, 10.891, 8.637], [13.628, 7.873, 3.331], [1.345, 4.581, 11.033], [5.606, 10.327, 7.636], [0.545, 4.101, 7.66], [9.057, 8.635, 8.909], [4.237, 1.274, 8.879], [1.443, 12.393, 0.238], [3.925, 4.635, 13.847], [13.322, 1.023, 6.159], [9.834, 13.529, 7.487], [1.3, 7.149, 13.826], [4.668, 1.125, 0.304], [11.288, 10.408, 5.185], [7.427, 8.283, 0.658], [11.064, 2.972, 8.154], [10.76, 3.374, 13.117], [12.874, 11.838, 11.959], [2.574, 13.137, 5.952], [0.545, 8.962, 6.727], [13.516, 8.181, 10.841], [11.927, 0.254, 0.438], [1.69, 10.788, 3.781], [5.388, 10.604, 3.715], [7.815, 5.584, 12.224], [10.011, 7.865, 3.132], [0.623, 0.359, 2.869], [8.786, 11.837, 2.964], [1.904, 5.997, 4.999], [11.154, 5.78, 10.101], [10.962, 7.619, 13.686], [13.738, 1.486, 11.433], [5.74, 8.202, 10.758], [6.949, 1.651, 11.433], [4.791, 10.684, 0.231], [3.706, 13.48, 11.896], [7.11, 11.825, 10.671], [4.361, 7.384, 2.511], [0.969, 13.193, 8.974], [5.62, 6.433, 6.147], [9.452, 4.652, 5.258], [11.85, 6.753, 6.671], [11.709, 2.616, 3.161], [6.072, 3.588, 3.032], [9.049, 4.685, 1.437], [2.341, 9.915, 11.345], [7.154, 3.153, 7.832], [2.883, 7.275, 8.565], [12.314, 10.959, 1.731], [9.362, 11.721, 13.652], [8.181, 0.868, 0.905]]}}, "run_times": ["melt and quench on a learned NEP in LAMMPS, and an anneal on PET-MAD-S 1.6, 6 runs (100 atoms): 1,056 to 1,681 s each on 4 vCPUs (AMD EPYC).", "r²SCAN+rVV10 relaxation in VASP, 6 runs (100 atoms): 877 to 1,812 s each on 16 vCPUs (AMD EPYC, Intel Xeon).", "r²SCAN response to a field in VASP, 4 runs (100 atoms): 2,093 to 4,800 s each on 16 vCPUs (AMD EPYC).", "r²SCAN+rVV10 force constants in VASP, 3 runs (100 atoms): 549 to 954 s each on 16 vCPUs (AMD EPYC).", "r²SCAN+rVV10 elastic constants in VASP, 6 runs (100 atoms): 673 to 2,321 s each on 16 vCPUs (AMD EPYC, Intel Xeon).", "HSE06 levels in VASP, 4 runs (100 atoms): 160 to 233 s each on 16 vCPUs (AMD EPYC).", "r²SCAN optical spectrum in VASP, 4 runs (100 atoms): 427 to 1,017 s each on 16 vCPUs (AMD EPYC, Intel Xeon)."]}